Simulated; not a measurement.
{"formula": "Ra2B5O9I", "space_group": "Pnn2", "property": "point defect", "of": {"defect": "Be on B's site", "site": ["B", "4c", 0.1763, 0.2963, 0.5]}, "method": {"name": "DD-RSH-CAM supercell at one k-point, with the atoms held where r²SCAN left them after a search in PBEsol, and corrected for its size", "program": "VASP 6.6.1, with our DFT code for the band gap and the permittivities, and pydefect 0.10.1 for the correction", "known_error": "Four deep acceptors' levels were 0.4 to 1.2 eV deeper than measured."}, "notes": ["Only the nearest neighbours are listed, so longer bonds may be left out.", "In our tests on nine oxides of Zn, Cd or main-group metals, DD-RSH-CAM's gap was always wider than the measured one, by 0.7 eV on average. So this gap may be too wide, and levels may lie nearer one edge or both than is given.", "The remaining notes are on the crystal's structure and ground state.", "Nearly all the compounds of Ra from which the hull is built are copies of like elements' compounds, so a missing competing phase is likelier than usual.", "The gap in r²SCAN is typically 20 to 30% too narrow, by our tests.", "With spin–orbit coupling a gap in r²SCAN is usually too narrow, so it needn't be nearer the real one than the gap without."], "caution": "Some of these results are doubtful; see the notes after them.", "structure": {"cell": {"a": 12.027, "b": 11.881, "c": 6.745}, "sites": [["Ra", "4c", 0.0218, 0.2125, 0], ["Ra", "4c", 0.2235, 0.5451, 0.1549], ["B", "4c", 0.0477, 0.7324, 0.4697], ["B", "4c", 0.1763, 0.2963, 0.5], ["B", "4c", 0.216, 0.7156, 0.6782], ["B", "4c", 0.232, 0.8121, 0.3431], ["B", "4c", 0.2571, 0.9851, 0.1334], ["O", "4c", 0.062, 0.2763, 0.418], ["O", "4c", 0.0923, 0.7193, 0.654], ["O", "4c", 0.1212, 0.7542, 0.3134], ["O", "4c", 0.1851, 0.2625, 0.7092], ["O", "4c", 0.1997, 0.4193, 0.4837], ["O", "4c", 0.2168, 0.9342, 0.3009], ["O", "4c", 0.2417, 0.7301, 0.8853], ["O", "4c", 0.2432, 0.0989, 0.0977], ["O", "4c", 0.2326, 0.3, 0.0496], ["I", "2a", 0, 0, 0.6393], ["I", "2b", 0, 0.5, -0.1325]], "relaxed_in": "r²SCAN", "starting_structure": "a guess, made by putting other elements into a known structure and scaling its cell"}, "values": {"host_band_gap_eV": 6.84, "stable_charges": [0, -1], "further_charges_may_be_stable": true, "transition_levels": [{"charges": "0/-1", "above_valence_band_eV": 1.89, "below_conduction_band_eV": 4.95}]}, "ground_state": {"method": "r²SCAN", "program": "our DFT code", "energy_above_hull_meV_per_atom": 8, "magnetic_order": "none"}, "notes_on_the_results": {"notes": ["Charges from +1 to −1 were calculated, in a supercell of 136 atoms whose images lie 13.5 Å apart. There, at one mean-value k-point, away from Γ, VASP relaxed 13 defect structures with PBEsol, and then, with r²SCAN, the best at each charge that the defect held. A relaxation stops, often at its first step in the second functional, once it is predicted to gain under 4 meV more in the first or 8 meV in the second, and that gain is counted. One that runs out of steps may have up to 50 meV left. The size correction (after Kumagai and Oba) uses a static permittivity of 6.8 to 7.4 by axis. Of three sites it is on the one that is lowest at a charge of −1, by 0.12 and 0.43 eV in PBEsol. Its other charges were started only there, and on another site its levels may differ. Of the five sites that B has, only three were calculated.", "VASP then ran DD-RSH-CAM on three of the defect's structures and on the perfect cell, with the atoms held. Those are the states that were stable in r²SCAN or might become so, and the hybrid hasn't tested any other charge. The valence-band top is the perfect cell's highest level, moved by r²SCAN's step from its k-point to the true top, and the gap of 6.8 eV is DD-RSH-CAM's by our DFT code. These values leave out spin–orbit coupling, which narrows the ground state's gap by 0.15 eV. DD-RSH-CAM's share of exact exchange falls from 100% at short range to 32% at long range, which is the inverse of the crystal's electronic permittivity, and is half way between at 0.4 Å.", "As the Fermi level rises through the gap, the defect's charge goes from 0 to −1. (0/−1) lies 1.89 eV above the valence-band top and 4.95 eV below the conduction-band bottom. No positive state was found to be stable in the gap (but no starting structure put a second hole into the first one's distortion).", "Counting from the valence-band top, the study from r²SCAN's energies, in HSE06's gap of 5.3 eV, has (0/−1) at 1.74 eV. That puts (0/−1) 3.61 eV below HSE06's conduction-band bottom. That study's energy at a charge of 0 isn't plain r²SCAN's, whose self-interaction tends to spread a carrier. The trapped hole's energy is taken from its orbital, as calculated in the same structure without that carrier.", "At a charge of −1, it has 4 O at 1.63 Å, where B had 4 O at 1.47 to 1.50 Å. At a charge of 0, with one unpaired electron and 81% of the atoms' spin on one O, it has 4 O at 1.58 to 1.76 Å, where B had 4 O at 1.47 to 1.50 Å.", "At a charge of 0, DD-RSH-CAM leaves a force of 1.1 eV/Å, net of any in the perfect cell, on an atom, so that state might gain up to some tenths of an eV by relaxing. With self-interaction taken out, the study in r²SCAN traps a hole 1.74 eV from the valence-band top, at a charge of 0. Methods can differ by half an eV or more on such a carrier, even on one structure.", "The remaining notes are on the crystal's structure and ground state.", "The crystal's relaxation moved far from the starting structure.", "The ground state's band edges weren't searched for again with spin–orbit coupling, so its gap with that may be too wide."]}, "run_times": {"this_property": ["Our DFT code, r²SCAN DFPT permittivity and Born charges with their ground state (68 atoms, 12 k-points, 96-point k-mesh for the field's response in a reduced basis): 9.2 min on 16 vCPUs (AMD EPYC).", "Our DFT code, RPA@r²SCAN dielectric matrix at one q-point with its ground state (68 atoms, 2 k-points, 4,020 empty bands, 100 eV screening cutoff): 14 min on 16 vCPUs (Intel Xeon).", "Our DFT code, DD-RSH-CAM single point (68 atoms, 4 k-points): 4.4 min on 32 vCPUs (Intel Xeon).", "Our DFT code, DD-RSH-CAM's screened stand-in single point with band energies (68 atoms, 4 k-points, bands at 1 k-point): 8.0 min on 32 vCPUs (Intel Xeon).", "Our DFT code, r²SCAN single point (68 atoms, 12 k-points): 42 s on 16 vCPUs (Intel Xeon).", "Our DFT code, HSE06 single point with band energies (68 atoms, 4 k-points, bands at 1 k-point): 6.4 min on 32 vCPUs (Intel Xeon).", "Our DFT code, r²SCAN single point with band energies (68 atoms, 45 k-points, bands at 4 k-points): 2.2 min on 16 vCPUs (Intel Xeon).", "Our DFT code, r²SCAN DFPT Γ-point phonons, permittivity and Born charges with their ground state (68 atoms, 12 k-points, 96-point k-mesh for the field's response in a reduced basis): 90 min on 32 vCPUs (Intel Xeon).", "pydefect, finite-size charge corrections, 22 runs: 2 to 4 s each on 4 vCPUs, summing to 51 s.", "Its runs, timed or not, include those on the perfect crystal, and the semilocal search for the defect's structures."]}}